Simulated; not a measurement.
{"formula": "MgMn(SeO4)2", "space_group": "I-4m2", "property": "magnetocrystalline anisotropy and orbital moments", "method": {"name": "r²SCAN with spin–orbit coupling, in the projected form, by second variation", "program": "dft", "known_error": "On insulators with first-row d³ or high-spin d⁵ ions in our tests, it missed the measured anisotropy by up to 0.35 meV per magnetic atom. On eight of those in the DFT code, second variation missed by up to 0.13 meV, which was half of that crystal's measured value, and gave the wrong sign for one with a tiny anisotropy. r²SCAN has no unique form for spins that can tilt. On 60 random magnets with small cells, in the DFT code but with older PAW data and coarser k-meshes, the spin–orbit part in its multicollinear form, which we trust less, differed from the projected form's by a median of 21%, and had the other sign for 6. In the projected form, second variation came within 10% of self-consistent runs for 56 of the 58 of those that had both."}, "notes": ["Spin–orbit coupling is added to the collinear state by second variation. In r²SCAN the spin moments within atomic spheres are Mn ±4.30 μB. This calculation leaves out the U, so its moments and gap differ from the ground state's. Without spin–orbit coupling, and on a rough k-mesh, the gap is about 2.4 eV.", "The anisotropy is for 0 K, and includes the dipolar energy.", "The remaining notes are on the crystal's structure and ground state.", "In our tests on oxides of divalent Mn or Ni, the gap in r²SCAN with a U was mostly too narrow, by up to 1.8 eV.", "r²SCAN+U can choose the wrong magnetic order, or give one to a crystal that really has none."], "structure": {"cell": {"a": 6.832, "c": 6.079}, "sites": [["Mg", "2a", 0, 0, 0], ["Mn", "2c", 0, 0.5, 0.25], ["Se", "2b", 0, 0, 0.5], ["Se", "2d", 0, 0.5, 0.75], ["O", "8i", 0.1836, 0, 0.6754], ["O", "8i", 0.3134, 0, 0.079]], "relaxed_in": "r²SCAN+U (U = 1.7 eV on Mn)", "starting_structure": "a calculated one from the Alexandria database"}, "values": {"anisotropy_constant_MJ_per_m3": 0.0094, "anisotropy_energy_meV_per_magnetic_atom": 0.0083, "easy_axis": "c", "hard_axis": "[1 −1 0]", "direction_is_clear_of_the_known_error": false}, "ground_state": {"method": "r²SCAN+U", "program": "dft", "energy_above_hull_meV_per_atom": 98, "magnetic_order": "antiferromagnetic"}, "notes_on_the_results": {"notes": ["In the calculated order, spins are opposed in half of the Mn–Mn pairs at 5.71 Å and in none at 6.08 Å. The real crystal's pattern can be another.", "The easiest direction comes out as c. Spins along [110] cost 0.0083 meV per magnetic atom more, and along [1 −1 0], the hardest, 0.0586. The barrier between the first two is K = 0.0094 MJ/m³. K is less than semilocal functionals usually miss by in an insulator, so which direction is easier isn't settled. The order has less symmetry than the crystal, and this is for the domain whose spins are reversed by the shortest step along [1 −1 1] and kept by that along [111].", "In meV per magnetic atom, the energy along [110] less that along c is made of +0.0142 from spin–orbit coupling in second variation and −0.0059 from the dipolar fields between the atoms (without a sample's shape). Half the change in each element's spin–orbit energy is Mg +0.0000, Mn +0.0075, Se +0.0019, O +0.0048. That splits what two elements cause together equally between them, and would add up to the first part if second order were exact.", "Orbital moments projected on orthogonalised (Löwdin) atomic orbitals are all under 0.002 μB.", "The dipolar part is summed over the spin density of the run without spin–orbit coupling. It leaves out each atom's field on itself, taking an atom to be all the points that lie nearest to it. With touching spheres as the atoms, it would be −0.0025 meV per magnetic atom, in place of −0.0059.", "In its projected form, r²SCAN sees the spin density only along the direction that is being tested, so a tilt of the spins away from that direction has no exchange field.", "The finest k-mesh has 256 points, with a smearing of 0.05 eV. The directions are compared by their free energies at that smearing. The PAW data and the cutoff, of 594 eV, are the defaults of the DFT code."]}, "run_times": {"this_property": ["r²SCAN single point (24 atoms, 32 k-points, spin-polarised): 21 s on 4 vCPUs (Intel Xeon).", "NumPy and SciPy, dipolar sum over the spin density: 15 s on 4 vCPUs (Intel Xeon).", "r²SCAN single point with force-theorem magnetic anisotropy, continued from the converged state, 2 runs (24 atoms, 32 k-points, spin-polarised): 75 s and 3.9 min (256-point k-mesh for the non-self-consistent bands) on 4 vCPUs (Intel Xeon).", "Together these used 23 vCPU-minutes."]}}